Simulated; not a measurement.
{"material": "amorphous SiO₂/largely crystalline HfO₂ with an oxide layer of Yb", "family": "dipole layers between amorphous silica and largely crystalline hafnia", "design": {"dopant": "Yb", "codopant": null, "share": 50}, "added_cations_1e14_per_cm2": {"Yb": 7.26}, "method": "Learned potentials made this structure. NEP89 quenched the two films, and PET-MAD relaxed them, and then, with every mass set to 25 u, melted the middle of the stack at 5000 K, held it at 3200 K for 4.5 ps, cooled it to 1400 K in 9 ps and then to 100 K, and relaxed it. r²SCAN in VASP at 420 eV (PAW, Γ point, dipole correction) then relaxed it for up to 12 steps, towards 0.12 eV/Å. Atoms tagged 0 stayed where the potentials put them, and those tagged 2 moved as one body. A threshold shift is the vacuum step of a blank, which is the same stack with a layer of HfO₂, less this stack's. The learned potential is poor for open 4f shells, so it melted Lu in place of Yb, and only the DFT relaxation tells the two apart. There Yb is trivalent, with its 4f electrons held in the core, so their levels are left out of the gap. Our DFT code has no PAW file of Eu, Gd or Yb with 4f in the core, so VASP calculated these cells. The undoped ones are our DFT code's.", "check_against_measurements": "This method missed its check: for six elements, differences between mean shifts were 0.32 V off, where 0.25 was allowed and predicting no change gives 0.44. That supports a large change's direction, and not its size. The other quantities are unchecked. No measured shift was compared for Yb.", "limits": "There is no silicon channel, gate metal or fixed charge, and the layer was put at the interface by hand. The potentials have no explicit long-range electrostatics. PET-MAD's energies favour large dipoles more than r²SCAN's do, so it probably exaggerates differences between layers. The slab's free faces can set its gap. The melt's height is fixed by an assumed volume for each oxide, which the added thickness mostly repeats.", "note": "This is one small glass. Its step scatters from glass to glass by 0.6 to 1.2 V, depending on the layer, so only the mean of many is a prediction. A state's shares are of its weight inside VASP's PAW spheres, and another division would give other shares.", "zero_of_the_shifts": "The blank only adds HfO₂ to HfO₂, which should shift nothing, yet its vacuum step lies 0.26 ± 0.05 V from that of the stack with no layer, for an unknown cause. So the zero of these shifts is unsure by about that much, and those from the blank were mostly more negative than the measured ones.", "threshold_shift_of_all_cells_V": {"mean": -0.272, "standard_error": 0.088, "cells": 127, "mean_from_the_stack_with_no_layer": -0.004}, "r2SCAN": {"vacuum_step_hafnia_less_silica_eV": 1.015, "slab_gap_eV": 3.992, "highest_filled_state_shares": {"Si": 0.0, "O": 0.9, "Hf": 0.07, "Yb": 0.03}, "lowest_empty_state_shares": {"Si": 0.25, "O": 0.45, "Hf": 0.02, "Yb": 0.28}, "threshold_shift_V": -1.411, "largest_force_left_eV_per_angstrom": 0.249, "dopants": {"Yb": {"effective_coordination_number": 4.92, "oxygen_bond_angstrom": 2.181, "share_of_its_oxygens_on_Si": 0.62, "share_of_its_oxygens_on_Hf": 0.52}}, "Si_O_Si_bridges": 37, "oxygens_on_one_Si": 22, "O_O_bonds": 0}, "structure_from_the_learned_potentials": {"cell_angstrom": [10.5, 10.5, 30.0], "elements": "Si O O Si Si Si Si O O Si Si O Si O O O O O O Si O O Si O O O O Si O Si O Si O O O O O O Si O O O Si O Si O Si Si O Si O Si Si O O Si O O O O O O O Si O Si O O O O O O O O O O Hf O O O O O O Hf Hf O Hf Hf Hf Hf O Hf O O Hf Hf Hf O O O O O O Hf Hf O O O O O O O Hf O O Hf O O O O O Hf O Hf O O O O O O O Hf O Hf O Hf Hf O O O Hf O Hf Hf O Yb Yb O Yb O O O O O O O Yb Yb O Yb Yb O O Yb", "tags": "11100111110010101000110110011010100010101011100001110010100110110111010111121121121111111211121121112122112111212211122121112212122112112111221111111111111111111111", "positions_angstrom": [[3.419, 9.526, 14.373], [4.429, 4.261, 10.838], [6.935, 8.669, 11.667], [3.596, 3.694, 6.612], [5.059, 10.08, 8.432], [10.082, 1.58, 17.474], [10.38, 5.427, 15.085], [0.907, 8.384, 11.165], [0.722, 0.54, 17.899], [7.569, 4.53, 15.594], [6.963, 6.134, 8.2], [6.933, 4.547, 8.49], [0.348, 9.83, 10.963], [4.485, 0.013, 5.222], [0.867, 1.921, 13.054], [4.47, 0.942, 7.736], [2.369, 3.775, 12.542], [0.477, 1.61, 7.879], [4.698, 9.013, 7.284], [1.615, 8.083, 7.071], [3.548, 6.144, 12.625], [10.2, 5.793, 9.341], [4.222, 6.594, 6.565], [8.494, 1.248, 18.022], [0.101, 4.1, 11.393], [10.227, 4.294, 7.221], [6.672, 10.283, 8.599], [3.189, 0.7, 10.673], [4.83, 4.114, 13.366], [5.058, 1.201, 6.219], [5.521, 2.126, 16.865], [3.952, 9.093, 5.821], [9.849, 10.264, 9.647], [4.401, 7.62, 5.284], [2.312, 8.982, 5.862], [0.42, 6.954, 6.999], [7.908, 3.664, 16.913], [8.428, 6.353, 7.497], [4.329, 3.198, 9.608], [5.656, 6.439, 7.307], [0.041, 4.207, 14.014], [4.059, 3.789, 8.16], [2.411, 1.434, 13.507], [3.228, 2.096, 9.924], [7.196, 3.255, 9.404], [4.502, 2.638, 5.768], [7.608, 0.792, 7.7], [0.862, 3.185, 7.696], [8.03, 2.126, 8.571], [6.283, 7.262, 11.004], [8.115, 7.399, 18.114], [0.82, 4.918, 10.146], [9.959, 5.845, 7.738], [2.048, 3.235, 6.596], [7.849, 3.473, 10.823], [10.395, 0.1, 8.133], [7.1, 6.948, 9.604], [1.39, 3.783, 9.123], [3.802, 5.15, 5.964], [4.217, 10.136, 9.878], [3.432, 1.021, 12.26], [8.996, 0.065, 7.271], [1.287, 8.601, 20.038], [3.708, 4.605, 12.268], [0.916, 9.347, 7.872], [0.778, 3.558, 12.749], [5.774, 2.487, 9.607], [2.022, 10.383, 14.056], [6.688, 1.162, 6.384], [2.05, 5.797, 10.575], [2.917, 7.122, 7.48], [6.459, 6.106, 12.178], [3.524, 8.941, 18.556], [6.857, 9.935, 16.541], [6.581, 2.21, 19.867], [6.906, 0.284, 24.778], [7.773, 8.254, 16.162], [6.196, 4.489, 18.889], [8.836, 6.06, 23.138], [4.169, 2.602, 20.592], [1.368, 3.552, 20.173], [10.1, 4.02, 22.397], [8.75, 5.662, 15.319], [8.119, 3.421, 18.977], [10.034, 7.841, 18.951], [4.803, 7.534, 10.5], [7.75, 0.388, 19.878], [6.823, 6.256, 19.697], [0.24, 2.383, 21.363], [5.434, 5.86, 23.648], [9.358, 7.493, 20.997], [5.716, 2.37, 21.886], [7.55, 3.384, 14.412], [3.746, 9.451, 23.606], [5.071, 8.945, 20.074], [10.488, 5.93, 21.754], [7.772, 7.638, 22.432], [0.614, 7.991, 17.361], [1.367, 0.765, 20.728], [6.131, 5.26, 15.564], [6.818, 4.861, 24.622], [3.424, 5.807, 15.278], [0.538, 7.561, 22.902], [5.666, 9.902, 23.588], [2.824, 7.035, 19.507], [3.583, 1.134, 18.35], [7.58, 2.726, 22.688], [6.907, 8.406, 20.721], [3.813, 10.364, 20.779], [3.315, 5.068, 19.79], [2.158, 2.523, 22.523], [2.596, 6.216, 17.736], [2.91, 0.595, 22.35], [6.232, 7.93, 23.758], [5.096, 7.113, 19.157], [6.198, 9.892, 13.427], [9.365, 8.902, 15.397], [6.551, 0.316, 21.971], [4.792, 4.147, 22.625], [10.328, 3.09, 18.056], [3.68, 6.591, 24.15], [2.996, 4.069, 21.531], [4.025, 8.678, 13.131], [1.935, 7.046, 16.076], [8.715, 9.317, 23.049], [10.059, 0.852, 22.493], [3.008, 2.284, 14.685], [9.071, 2.447, 24.727], [6.444, 6.086, 21.752], [2.007, 5.686, 22.115], [4.626, 1.337, 23.174], [1.52, 4.482, 18.346], [3.747, 7.712, 21.277], [8.348, 0.976, 23.608], [4.69, 0.012, 14.749], [10.406, 9.358, 21.77], [8.472, 4.103, 23.823], [0.696, 6.134, 19.591], [7.782, 0.306, 14.181], [9.371, 9.715, 19.865], [2.63, 7.719, 22.906], [1.625, 9.65, 22.654], [2.168, 10.425, 19.142], [4.698, 2.905, 18.655], [6.52, 8.099, 14.559], [2.875, 7.555, 11.266], [4.804, 10.418, 17.099], [0.659, 5.141, 16.485], [5.047, 6.574, 14.117], [6.425, 0.757, 11.996], [6.088, 10.253, 18.934], [3.19, 3.637, 17.517], [0.626, 6.746, 14.558], [1.649, 0.245, 10.593], [8.576, 5.067, 19.906], [9.719, 10.278, 12.064], [4.139, 3.815, 15.569], [6.807, 4.003, 12.513], [9.023, 2.075, 20.333], [7.84, 10.396, 10.862], [9.939, 0.015, 14.274], [9.767, 1.461, 15.868], [3.167, 8.67, 15.704], [7.506, 1.535, 15.991]]}, "structure_after_r2SCAN": {"cell_angstrom": [10.5, 10.5, 30.0], "elements": "Si O O Si Si Si Si O O Si Si O Si O O O O O O Si O O Si O O O O Si O Si O Si O O O O O O Si O O O Si O Si O Si Si O Si O Si Si O O Si O O O O O O O Si O Si O O O O O O O O O O Hf O O O O O O Hf Hf O Hf Hf Hf Hf O Hf O O Hf Hf Hf O O O O O O Hf Hf O O O O O O O Hf O O Hf O O O O O Hf O Hf O O O O O O O Hf O Hf O Hf Hf O O O Hf O Hf Hf O Yb Yb O Yb O O O O O O O Yb Yb O Yb Yb O O Yb", "tags": "11100111110010101000110110011010100010101011100001110010100110110111010111121121121111111211121121112122112111212211122121112212122112112111221111111111111111111111", "positions_angstrom": [[3.643, 9.472, 14.406], [4.454, 4.302, 10.795], [7.058, 8.658, 11.685], [3.596, 3.694, 6.612], [5.059, 10.08, 8.432], [10.442, 1.501, 17.471], [10.604, 5.384, 15.1], [1.018, 8.418, 11.188], [1.102, 0.487, 17.91], [7.823, 4.488, 15.614], [6.963, 6.134, 8.2], [6.933, 4.547, 8.49], [0.411, 9.844, 10.957], [4.485, 0.013, 5.222], [1.039, 1.87, 13.074], [4.47, 0.942, 7.736], [2.503, 3.768, 12.555], [0.477, 1.61, 7.879], [4.698, 9.013, 7.284], [1.615, 8.083, 7.071], [3.717, 6.118, 12.652], [10.213, 5.772, 9.346], [4.222, 6.594, 6.565], [8.851, 1.199, 18.023], [0.194, 4.055, 11.43], [10.227, 4.294, 7.221], [6.672, 10.283, 8.599], [3.226, 0.706, 10.67], [5.012, 4.04, 13.325], [5.058, 1.201, 6.219], [5.826, 2.136, 16.866], [3.952, 9.093, 5.821], [9.887, 10.254, 9.651], [4.401, 7.62, 5.284], [2.312, 8.982, 5.862], [0.42, 6.954, 6.999], [8.222, 3.632, 16.921], [8.428, 6.353, 7.497], [4.345, 3.209, 9.61], [5.656, 6.439, 7.307], [0.208, 4.138, 14.056], [4.059, 3.789, 8.16], [2.579, 1.384, 13.53], [3.251, 2.106, 9.931], [7.2, 3.258, 9.408], [4.502, 2.638, 5.768], [7.608, 0.792, 7.7], [0.862, 3.185, 7.696], [8.03, 2.126, 8.571], [6.366, 7.282, 11.019], [8.47, 7.38, 18.115], [0.85, 4.916, 10.167], [9.959, 5.845, 7.738], [2.048, 3.235, 6.596], [7.877, 3.474, 10.816], [10.395, 0.1, 8.133], [7.142, 6.94, 9.602], [1.39, 3.783, 9.123], [3.802, 5.15, 5.964], [4.222, 10.13, 9.866], [3.534, 0.982, 12.242], [8.996, 0.065, 7.271], [1.691, 8.547, 19.995], [3.856, 4.578, 12.288], [0.916, 9.347, 7.872], [0.926, 3.513, 12.768], [5.787, 2.478, 9.599], [2.24, 10.331, 14.102], [6.688, 1.162, 6.384], [2.051, 5.831, 10.605], [2.917, 7.122, 7.48], [6.542, 6.12, 12.182], [3.957, 8.912, 18.522], [7.164, 9.903, 16.501], [6.982, 2.171, 19.877], [7.338, 0.234, 24.745], [8.057, 8.197, 16.185], [6.564, 4.439, 18.901], [9.268, 6.01, 23.105], [4.572, 2.537, 20.607], [1.777, 3.508, 20.152], [10.532, 3.97, 22.364], [8.977, 5.651, 15.345], [8.475, 3.368, 18.973], [10.415, 7.785, 18.967], [4.886, 7.574, 10.51], [8.156, 0.361, 19.889], [7.219, 6.206, 19.688], [0.658, 2.332, 21.34], [5.866, 5.81, 23.614], [9.779, 7.44, 20.993], [6.142, 2.336, 21.873], [7.806, 3.329, 14.442], [4.179, 9.402, 23.573], [5.478, 8.89, 20.043], [10.918, 5.884, 21.751], [8.205, 7.588, 22.399], [0.929, 7.934, 17.344], [1.8, 0.73, 20.714], [6.369, 5.187, 15.514], [7.25, 4.812, 24.588], [3.664, 5.679, 15.295], [0.97, 7.511, 22.869], [6.098, 9.853, 23.554], [3.294, 6.922, 19.48], [3.942, 1.126, 18.404], [8.012, 2.677, 22.655], [7.288, 8.302, 20.703], [4.217, 10.28, 20.753], [3.789, 4.965, 19.755], [2.59, 2.473, 22.49], [2.88, 6.153, 17.737], [3.342, 0.545, 22.317], [6.664, 7.881, 23.725], [5.479, 7.046, 19.125], [6.442, 9.837, 13.537], [9.618, 8.816, 15.374], [6.984, 0.266, 21.937], [5.224, 4.097, 22.591], [10.681, 3.023, 18.03], [4.112, 6.542, 24.117], [3.422, 4.01, 21.529], [4.257, 8.658, 13.144], [2.184, 6.935, 16.074], [9.147, 9.268, 23.016], [10.491, 0.802, 22.46], [3.212, 2.242, 14.681], [9.503, 2.397, 24.694], [6.882, 6.016, 21.733], [2.439, 5.636, 22.082], [5.059, 1.288, 23.141], [1.812, 4.427, 18.338], [4.157, 7.664, 21.24], [8.78, 0.926, 23.575], [4.909, -0.053, 14.822], [10.838, 9.308, 21.761], [8.905, 4.053, 23.79], [1.08, 6.068, 19.598], [8.031, 0.304, 14.198], [9.76, 9.663, 19.867], [3.062, 7.669, 22.872], [2.057, 9.6, 22.621], [2.557, 10.357, 19.144], [5.005, 2.939, 18.691], [6.753, 8.033, 14.603], [2.981, 7.532, 11.324], [5.169, 10.425, 17.169], [0.893, 5.109, 16.5], [5.207, 6.569, 14.166], [6.525, 0.707, 12.099], [6.499, 10.217, 18.945], [3.481, 3.595, 17.513], [0.884, 6.667, 14.532], [1.677, 0.291, 10.582], [8.951, 5.032, 19.838], [9.802, 10.294, 12.064], [4.414, 3.707, 15.575], [7.022, 4.052, 12.601], [9.441, 2.044, 20.31], [7.892, 10.425, 10.889], [10.149, -0.058, 14.264], [10.088, 1.368, 15.868], [3.408, 8.514, 15.66], [7.829, 1.513, 16.021]]}, "run_times": ["melt and quench of 2 cells with the learned potential PET-MAD, 64 runs (164 atoms): 2,050 to 5,884 s each on 4 vCPUs (AMD EPYC, Intel Xeon).", "r²SCAN relaxation in VASP, 128 runs (164 atoms): 921 to 14,231 s each on 16 vCPUs (AMD EPYC, Intel Xeon).", "HSE06 single point in VASP, 4 runs (164 atoms): 1,206 to 1,840 s each on 16 vCPUs (AMD EPYC)."]}